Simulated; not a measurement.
{"material": "Hf₂Si on ZnSe(001)", "family": "metallic compounds on III–V and II–VI semiconductors", "design": {"semiconductor": "ZnSe", "face": "(001)", "contact": "Hf2Si"}, "name": "Hf₂Si on ZnSe(001)", "semiconductor": "ZnSe", "semiconductor_face": "(001)", "contact": "Hf2Si", "contact_structure": "CuAl₂ type", "contact_space_group": "I4/mcm", "spin": "none, so any magnetic order is left out", "terminating_element": null, "segregated_element": null, "method": "Periodic cells of alternating semiconductor and contact, each with two interfaces and its own orientation of the contact, which takes the strain. The learned potential PET-MAD chose each cell's endings and arrangement. Our DFT code then relaxed all but the semiconductor's middle in r²SCAN (PAW, 480 eV). A barrier joins r²SCAN's Fermi level to the bulk's HSE06 band edges through the electrostatic potential in that middle, with spin–orbit coupling in the valence edge. It and the interface energy are means of the cell's two interfaces. The interface energy is against the bulk semiconductor and the strained contact, whose strain energy is the learned potential's, at the chemical potentials given, and against the pure element for any added atoms. A relaxation has settled once its forces are under 0.12 eV/Å and the next step promises under 0.03 eV, or once they are under 0.35 eV/Å and two steps have gained under 0.03 eV.", "check_against_measurements": {"summary": "This method failed its comparison with measurements on such contacts. Against 47 published barriers of cleanly laid contacts on III–V crystals, nearly all pure metals and two on an antimony-covered face, it was 0.30 eV off (root mean square), and 0.19 eV too low on average. The difference between two contacts on one crystal was 0.22 eV off, which is worse than the 0.17 eV of predicting none, though the difference between two semiconductors under one metal did beat that. These compounds, the ordered alloys and interface energies are unchecked. So these values are this method's, and aren't known to be a real contact's.", "properties": {}}, "notes": ["with one cell, the barrier is that of the arrangement found, and another search could give a different one", "every interface is clean and at 0 K; the search lets the outer 3 to 4 Å of each crystal mix, which for a reactive metal can take up most or all of the contact, as that may be only 11 Å thick", "the search is short and can miss the lowest arrangement, and the barriers have no image lowering or band bending", "the k-mesh is shifted to leave out the zone's centre, so states at a band's very edge aren't sampled; a negative barrier means that the Fermi level lies in the band, and its size is rough", "VASP supplied the band edges' small steps from the k-mesh to the true extrema, and the spin–orbit shift", "the comparison with measurements above has no II–VI crystal; in a separate one, electron barriers on ZnS, ZnTe and CdTe were nearly 0.4 eV too low"], "caution": "Some of these results are doubtful; see the notes after them.", "electron_barrier_eV": 0.66, "hole_barrier_eV": 1.63, "hse06_band_gap_eV": 2.29, "interface_energy_J_per_m2": 0.09, "values_are": "means over the cells", "cells_without_a_result": 0, "barrier_standard_error_eV": 0.4, "barrier_standard_error_is": "from the difference between a cell's two interfaces", "chemical_potentials_against_the_elements_eV": {"Zn": -0.85, "Se": -0.85, "Hf": -0.59, "Si": -1.18}, "cells": [{"contact_face": "(001)", "contact_strains_percent": [-3.4, -3.4], "area_angstrom2": 80.3, "formula": "Hf48Se47Si20Zn39", "electron_barrier_eV": 0.66, "hole_barrier_eV": 1.63, "interface_energy_J_per_m2": 0.09, "rough_electron_barriers_at_the_semiconductors_upper_and_lower_faces_from_the_field_in_its_middle_eV": [1.06, 0.26], "k_mesh": [4, 4, 1], "largest_force_eV_per_angstrom": 0.091, "relaxation_settled": true, "thickest_mixed_layer_angstrom": 0.0, "contact_atoms": 68, "contact_atoms_over_3.6_angstrom_from_the_semiconductors": 48, "structure_from_the_learned_potential": {"lattice_angstrom": [[4.007, 8.015, 0.0], [-8.015, 4.007, 0.0], [-0.138, 1.992, 40.083]], "species": ["Hf", "Hf", "Hf", "Hf", "Hf", "Hf", "Hf", "Hf", "Si", "Si", "Si", "Si", "Hf", "Hf", "Hf", "Hf", "Hf", "Hf", "Hf", "Hf", "Se", "Se", "Se", "Se", "Se", "Se", "Se", "Zn", "Zn", "Zn", "Zn", "Zn", "Se", "Se", "Se", "Se", "Se", "Zn", "Zn", "Zn", "Zn", "Zn", "Se", "Se", "Se", "Se", "Se", "Zn", "Zn", "Zn", "Zn", "Zn", "Se", "Se", "Se", "Se", "Se", "Zn", "Zn", "Zn", "Zn", "Zn", "Se", "Se", "Se", "Se", "Se", "Zn", "Zn", "Zn", "Zn", "Zn", "Se", "Se", "Se", "Se", "Se", "Zn", "Zn", "Zn", "Zn", "Zn", "Se", "Se", "Se", "Se", "Se", "Zn", "Zn", "Zn", "Zn", "Zn", "Se", "Se", "Se", "Se", "Se", "Zn", "Zn", "Zn", "Zn", "Se", "Se", "Se", "Se", "Se", "Hf", "Hf", "Hf", "Hf", "Hf", "Hf", "Hf", "Hf", "Si", "Si", "Si", "Si", "Hf", "Hf", "Hf", "Hf", "Hf", "Hf", "Hf", "Hf", "Si", "Si", "Si", "Si", "Hf", "Hf", "Hf", "Hf", "Hf", "Hf", "Hf", "Hf", "Si", "Si", "Si", "Si", "Hf", "Hf", "Hf", "Hf", "Hf", "Hf", "Hf", "Hf", "Si", "Si", "Si", "Si"], "cartesian_positions_angstrom": [[-0.118, 1.637, -16.2], [-5.641, 4.392, -16.194], [-4.266, 10.279, -16.202], [0.382, 6.405, -16.199], [-3.486, 1.764, -16.199], [-2.114, 7.652, -16.193], [-5.517, 7.78, -16.184], [-2.234, 4.266, -16.177], [-1.87, 10.025, -15.002], [0.134, 4.025, -14.981], [-3.879, 6.024, -14.964], [2.134, 8.029, -14.883], [1.789, 5.722, -13.594], [-1.495, 2.313, -13.588], [-6.222, 6.295, -13.588], [-4.167, 3.712, -13.593], [-1.543, 5.751, -13.575], [-3.604, 8.332, -13.582], [-3.586, 11.658, -13.557], [-0.166, 8.386, -13.546], [0.14, 4.039, -12.33], [-1.883, 10.027, -12.303], [-3.94, 6.01, -11.788], [-3.093, 2.246, -11.571], [-4.681, 9.796, -11.488], [0.388, 1.121, -11.385], [-0.299, 6.944, -11.314], [-5.788, 5.971, -9.962], [-2.154, 6.061, -9.943], [1.57, 6.066, -9.888], [-2.17, 10.014, -9.87], [-1.5, 1.924, -9.836], [1.934, 3.981, -8.609], [-1.909, 4.031, -8.603], [-5.924, 3.984, -8.516], [-2.118, 8.037, -8.497], [2.022, 8.004, -8.461], [-0.037, 8.046, -7.084], [-3.91, 3.975, -7.101], [-7.964, 3.99, -7.062], [-4.11, 8.03, -7.073], [0.01, 4.014, -7.059], [0.005, 10.023, -5.681], [-4.01, 5.998, -5.714], [-4.012, 10.013, -5.674], [0.002, 2.002, -5.69], [0.0, 6.028, -5.697], [2.004, 6.011, -4.25], [-2.004, 2.004, -4.25], [-2.004, 6.011, -4.25], [-2.004, 10.018, -4.25], [-6.011, 6.011, -4.25], [2.004, 8.014, -2.834], [-2.004, 4.007, -2.834], [-2.004, 8.014, -2.834], [-6.011, 4.007, -2.834], [-6.011, 8.014, -2.834], [-4.007, 8.014, -1.417], [0.0, 0.0, -1.417], [0.0, 4.007, -1.417], [0.0, 8.014, -1.417], [-4.007, 4.007, -1.417], [-4.007, 10.018, 0.0], [0.0, 2.004, 0.0], [0.0, 6.011, 0.0], [0.0, 10.018, 0.0], [-4.007, 6.011, 0.0], [-2.004, 6.011, 1.417], [-2.004, 10.018, 1.417], [-6.011, 6.011, 1.417], [2.004, 6.011, 1.417], [-2.004, 2.004, 1.417], [-2.004, 8.014, 2.834], [-6.011, 4.007, 2.834], [-6.011, 8.014, 2.834], [2.004, 8.014, 2.834], [-2.004, 4.007, 2.834], [0.0, 4.007, 4.25], [0.0, 8.014, 4.25], [-4.007, 4.007, 4.25], [-4.007, 8.014, 4.25], [0.0, 0.0, 4.25], [-0.002, 6.011, 5.675], [-0.021, 10.014, 5.67], [-4.014, 6.013, 5.671], [-4.005, 10.016, 5.67], [0.015, 2.007, 5.668], [-2.006, 2.004, 7.018], [-2.008, 6.103, 7.085], [2.005, 5.921, 7.085], [-2.015, 9.866, 7.105], [-6.006, 6.165, 7.105], [-6.015, 4.007, 8.384], [-2.002, 3.994, 8.475], [1.998, 8.028, 8.478], [-2.183, 7.967, 8.614], [-5.84, 8.062, 8.613], [-0.089, 7.91, 9.667], [0.081, 4.124, 9.669], [-4.046, 3.966, 9.737], [-7.982, 4.057, 9.743], [0.332, 2.086, 11.303], [-0.336, 9.943, 11.304], [-3.955, 5.759, 11.379], [-4.068, 10.273, 11.38], [0.003, 6.006, 11.544], [-2.262, 6.366, 13.287], [-5.731, 6.355, 13.285], [-0.355, 0.293, 13.287], [-2.292, 9.678, 13.288], [-3.659, 3.718, 13.29], [2.254, 5.66, 13.296], [0.367, 8.302, 13.304], [-0.379, 3.72, 13.306], [-6.015, 4.011, 14.533], [-4.011, 8.014, 14.548], [-2.008, 2.003, 14.567], [-0.006, 6.013, 14.74], [-4.384, 2.267, 15.892], [-3.747, 10.39, 15.896], [0.367, 1.741, 15.897], [-4.275, 5.641, 15.898], [1.777, 7.643, 15.929], [-1.786, 4.38, 15.929], [1.627, 4.232, 15.932], [-1.638, 7.792, 15.935], [-6.014, 4.008, 17.254], [-0.004, 6.011, 17.238], [-2.008, 2.004, 17.245], [-4.012, 8.015, 17.248], [-0.38, 0.255, 18.574], [-2.381, 6.267, 18.575], [-2.26, 9.642, 18.574], [-0.261, 3.635, 18.577], [-5.766, 6.386, 18.574], [0.251, 8.387, 18.577], [-3.638, 3.754, 18.577], [2.37, 5.757, 18.579], [-2.008, 2.004, 19.896], [-4.012, 8.014, 19.887], [-6.016, 4.008, 19.881], [-0.006, 6.012, 19.898], [-4.389, 2.259, 21.214], [1.628, 4.261, 21.215], [1.747, 7.639, 21.214], [-4.27, 5.64, 21.216], [-1.76, 4.382, 21.215], [-3.756, 10.388, 21.216], [0.37, 1.749, 21.218], [-1.641, 7.762, 21.219], [-6.016, 4.006, 22.556], [-0.006, 6.012, 22.552], [-2.009, 2.004, 22.534], [-4.013, 8.013, 22.567]]}, "structure_relaxed_in_r2scan": {"lattice_angstrom": [[4.007, 8.015, 0.0], [-8.015, 4.007, 0.0], [-0.134, 1.99, 40.074]], "species": ["Hf", "Hf", "Hf", "Hf", "Hf", "Hf", "Hf", "Hf", "Si", "Si", "Si", "Si", "Hf", "Hf", "Hf", "Hf", "Hf", "Hf", "Hf", "Hf", "Se", "Se", "Se", "Se", "Se", "Se", "Se", "Zn", "Zn", "Zn", "Zn", "Zn", "Se", "Se", "Se", "Se", "Se", "Zn", "Zn", "Zn", "Zn", "Zn", "Se", "Se", "Se", "Se", "Se", "Zn", "Zn", "Zn", "Zn", "Zn", "Se", "Se", "Se", "Se", "Se", "Zn", "Zn", "Zn", "Zn", "Zn", "Se", "Se", "Se", "Se", "Se", "Zn", "Zn", "Zn", "Zn", "Zn", "Se", "Se", "Se", "Se", "Se", "Zn", "Zn", "Zn", "Zn", "Zn", "Se", "Se", "Se", "Se", "Se", "Zn", "Zn", "Zn", "Zn", "Zn", "Se", "Se", "Se", "Se", "Se", "Zn", "Zn", "Zn", "Zn", "Se", "Se", "Se", "Se", "Se", "Hf", "Hf", "Hf", "Hf", "Hf", "Hf", "Hf", "Hf", "Si", "Si", "Si", "Si", "Hf", "Hf", "Hf", "Hf", "Hf", "Hf", "Hf", "Hf", "Si", "Si", "Si", "Si", "Hf", "Hf", "Hf", "Hf", "Hf", "Hf", "Hf", "Hf", "Si", "Si", "Si", "Si", "Hf", "Hf", "Hf", "Hf", "Hf", "Hf", "Hf", "Hf", "Si", "Si", "Si", "Si"], "cartesian_positions_angstrom": [[-0.132, 1.633, -16.198], [-5.613, 4.384, -16.187], [-4.265, 10.291, -16.185], [0.39, 6.407, -16.195], [-3.494, 1.754, -16.19], [-2.141, 7.656, -16.187], [-5.51, 7.757, -16.183], [-2.243, 4.287, -16.185], [-1.874, 10.026, -15.013], [0.131, 4.019, -15.032], [-3.878, 6.019, -14.937], [2.129, 8.03, -14.869], [1.796, 5.68, -13.645], [-1.508, 2.353, -13.628], [-6.264, 6.302, -13.6], [-4.169, 3.677, -13.605], [-1.499, 5.736, -13.591], [-3.603, 8.363, -13.604], [-3.571, 11.667, -13.573], [-0.189, 8.392, -13.566], [0.139, 4.036, -12.28], [-1.892, 10.031, -12.257], [-3.936, 6.014, -11.807], [-3.071, 2.225, -11.583], [-4.712, 9.802, -11.516], [0.442, 1.07, -11.338], [-0.349, 6.987, -11.287], [-5.748, 5.973, -9.979], [-2.181, 6.065, -9.956], [1.529, 6.066, -9.956], [-2.13, 10.016, -9.855], [-1.445, 1.923, -9.894], [1.941, 3.992, -8.597], [-1.914, 4.022, -8.594], [-5.91, 3.989, -8.471], [-2.116, 8.038, -8.451], [2.025, 8.003, -8.476], [-0.018, 8.047, -7.096], [-3.896, 3.972, -7.093], [-7.974, 3.989, -7.075], [-4.119, 8.035, -7.068], [0.012, 4.013, -7.077], [0.012, 10.018, -5.659], [-4.009, 6.0, -5.689], [-4.016, 10.019, -5.653], [-0.001, 2.003, -5.677], [0.005, 6.026, -5.684], [2.004, 6.011, -4.25], [-2.004, 2.004, -4.25], [-2.004, 6.011, -4.25], [-2.004, 10.018, -4.25], [-6.011, 6.011, -4.25], [2.004, 8.014, -2.834], [-2.004, 4.007, -2.834], [-2.004, 8.014, -2.834], [-6.011, 4.007, -2.834], [-6.011, 8.014, -2.834], [-4.007, 8.014, -1.417], [0.0, 0.0, -1.417], [0.0, 4.007, -1.417], [0.0, 8.014, -1.417], [-4.007, 4.007, -1.417], [-4.007, 10.018, 0.0], [0.0, 2.004, 0.0], [0.0, 6.011, 0.0], [0.0, 10.018, 0.0], [-4.007, 6.011, 0.0], [-2.004, 6.011, 1.417], [-2.004, 10.018, 1.417], [-6.011, 6.011, 1.417], [2.004, 6.011, 1.417], [-2.004, 2.004, 1.417], [-2.004, 8.014, 2.834], [-6.011, 4.007, 2.834], [-6.011, 8.014, 2.834], [2.004, 8.014, 2.834], [-2.004, 4.007, 2.834], [0.0, 4.007, 4.25], [0.0, 8.014, 4.25], [-4.007, 4.007, 4.25], [-4.007, 8.014, 4.25], [0.0, 0.0, 4.25], [-0.002, 6.011, 5.66], [-0.017, 10.015, 5.654], [-4.011, 6.013, 5.651], [-4.008, 10.016, 5.65], [0.013, 2.007, 5.654], [-2.006, 2.002, 7.027], [-2.009, 6.097, 7.088], [2.005, 5.922, 7.089], [-2.015, 9.863, 7.107], [-6.004, 6.163, 7.107], [-6.014, 4.005, 8.361], [-1.993, 3.994, 8.469], [1.987, 8.024, 8.47], [-2.183, 7.964, 8.588], [-5.838, 8.062, 8.588], [-0.099, 7.903, 9.701], [0.093, 4.117, 9.702], [-4.05, 3.931, 9.747], [-7.978, 4.08, 9.749], [0.339, 2.093, 11.285], [-0.348, 9.923, 11.284], [-3.954, 5.706, 11.368], [-4.07, 10.316, 11.368], [-0.005, 6.007, 11.555], [-2.311, 6.325, 13.307], [-5.715, 6.343, 13.312], [-0.346, 0.296, 13.326], [-2.31, 9.68, 13.311], [-3.672, 3.706, 13.325], [2.301, 5.691, 13.308], [0.325, 8.349, 13.333], [-0.336, 3.668, 13.333], [-6.016, 4.004, 14.542], [-4.012, 8.011, 14.538], [-2.009, 2.001, 14.565], [-0.005, 6.008, 14.718], [-4.379, 2.272, 15.895], [-3.74, 10.379, 15.889], [0.361, 1.73, 15.892], [-4.285, 5.643, 15.888], [1.752, 7.648, 15.913], [-1.762, 4.367, 15.913], [1.637, 4.25, 15.915], [-1.647, 7.767, 15.915], [-6.017, 4.005, 17.261], [-0.006, 6.008, 17.252], [-2.008, 2.001, 17.265], [-4.012, 8.011, 17.261], [-0.377, 0.255, 18.588], [-2.385, 6.266, 18.59], [-2.271, 9.642, 18.58], [-0.263, 3.63, 18.595], [-5.753, 6.381, 18.582], [0.252, 8.386, 18.593], [-3.642, 3.747, 18.585], [2.375, 5.75, 18.589], [-2.01, 2.002, 19.898], [-4.012, 8.012, 19.892], [-6.016, 4.004, 19.886], [-0.005, 6.008, 19.875], [-4.386, 2.255, 21.205], [1.626, 4.259, 21.198], [1.741, 7.639, 21.207], [-4.266, 5.637, 21.198], [-1.75, 4.38, 21.209], [-3.758, 10.386, 21.197], [0.368, 1.746, 21.204], [-1.636, 7.756, 21.196], [-6.016, 4.004, 22.538], [-0.003, 6.009, 22.546], [-2.009, 2.001, 22.511], [-4.012, 8.011, 22.535]]}}], "notes_on_the_results": {"notes": ["in cell 1 the two interfaces together are rich in the semiconductor's anions, as the search could choose among a face's endings and add atoms; a real contact with fewer to draw on could have another barrier", "the chemical potentials given are in the middle of the range that the two crystals allow; the search could add or remove atoms at those, as if from a reservoir, and the interface energy includes what that gained; had the two crystals been their only source, with pure elements left over, the same cells would give about 1.2 J/m², or less if those elements reacted in turn", "the calculated gap is 0.2 to 0.4 eV narrower than the measured one"]}, "run_times": ["structure search with the learned potential PET-MAD, 2 runs (154 to 180 atoms): 778 to 968 s each on 16 vCPUs (AMD EPYC).", "r²SCAN relaxation in our DFT code (154 atoms): 385 s on 16 vCPUs (Intel Xeon).", "r²SCAN single point in our DFT code (154 atoms): 1,243 s on 60 vCPUs (AMD EPYC)."]}